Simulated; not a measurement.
{"formula": "YNiGa3", "space_group": "Pnma", "property": "plasma frequency and Fermi velocity", "method": {"name": "r²SCAN", "program": "The DFT code and BoltzTraP2 26.3.1", "known_error": "In our tests on 28 metals, its plasma frequencies missed the measured ones by 13% in the median and were mostly too high, most of all in the magnets Fe and FeSn, at 1.7 and 2.6 times the measured."}, "notes": ["BoltzTraP2 interpolated the bands from 300 irreducible k-points. The sums over the Fermi surface are at 300 K, without spin–orbit coupling. The plasma frequency is Drude's, unscreened. All electrons are taken to have one mean free path λ, which isn't calculated. Correlations that make electrons heavier are left out."], "structure": {"cell": {"a": 8.074, "b": 4.059, "c": 10.412}, "sites": [["Y", "4c", 0.1918, 0.25, 0.0153], ["Ni", "4c", 0.0977, 0.25, 0.3532], ["Ga", "4c", 0.0585, 0.25, 0.5853], ["Ga", "4c", 0.3606, 0.25, 0.7197], ["Ga", "4c", 0.3826, 0.25, 0.2987]], "relaxed_in": "r²SCAN", "starting_structure": "a calculated one from the Alexandria database"}, "values": {"plasma_frequency_eV": 3.64, "rms_fermi_velocity_1e5_m_per_s": 5.08, "resistivity_times_mean_free_path_1e-16_ohm_m2": 19.6, "lowest_plasma_frequency_eV": 2.13, "highest_plasma_frequency_eV": 5.12, "resistivity_times_mean_free_path_along_best_axis_1e-16_ohm_m2": 10.1, "resistivity_times_mean_free_path_along_worst_axis_1e-16_ohm_m2": 51.9}, "ground_state": {"method": "r²SCAN", "program": "dft", "energy_above_hull_meV_per_atom": 15, "magnetic_order": "none"}, "notes_on_the_results": {"notes": ["The plasma frequency is 5.12 eV along b, 3.01 along a and 2.13 along c, with a root mean square of 3.64. On their own k-mesh, these sums have 0.34 states per eV and atom at the Fermi level.", "The resistivity times λ is 10.1 × 10⁻¹⁶ Ω m² along b, 28.9 along a and 51.9 along c, with a harmonic mean of 19.6."]}, "run_times": {"this_property": ["r²SCAN single point with band energies, 5 runs (20 atoms, 144 k-points): from 15 s (bands at 54 k-points) to 66 s (bands at 320 k-points) on 16 vCPUs (AMD EPYC), summing to 3.3 min.", "BoltzTraP2, band interpolation and Boltzmann transport, 3 runs (20 atoms, 12 bands): from 4 s (54 irreducible k-points) to 4 s (300 irreducible k-points) on 4 vCPUs (Intel Xeon), summing to 12 s.", "Together these used 54 vCPU-minutes."]}}